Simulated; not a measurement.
{"formula": "Nb3SeI4Br3", "space_group": "P3m1", "property": "effective masses", "method": {"name": "r²SCAN+rVV10 without spin–orbit coupling or phonons, as the bare bands' conductivity masses, averaged over each edge's carriers at 300 K", "program": "The DFT code and BoltzTraP2 26.3.1", "known_error": "We have no test on bands as narrow as its holes', whose masses depend strongly on the functional, and whose real carriers often hop as small polarons, while in our tests the electrons' masses of 12 semiconductors were 8% off HSE06's."}, "notes": ["A carrier's mass is the harmonic mean over directions.", "The distance to the next band is the least at one k-point, among the states within 0.1 eV of the edge.", "Spin–orbit coupling on its heavy atoms can change the masses markedly.", "Coordinates of k are in the reciprocal axes of the conventional cell."], "caution": "Some of these results are doubtful; see the notes after them.", "values": {"electron_mass_mₑ": 2.5, "electron_masses_by_direction_mₑ": {"in the ab plane": 5.2, "along c": 1.2}, "electron_density_of_states_mass_mₑ": 5.2, "effective_density_of_conduction_states_at_300_K_per_cm3": 3e+20, "conduction_bottom_at": "Γ", "distance_to_the_next_conduction_band_eV": 0.72, "hole_mass_mₑ": 6.8, "hole_masses_by_direction_mₑ": {"in the ab plane": 6.3, "along c": 8.3}, "hole_density_of_states_mass_mₑ": 15, "effective_density_of_valence_states_at_300_K_per_cm3": 1.4e+21, "valence_top_at": "near k = (0.29, 0, 0.08)", "distance_to_the_next_valence_band_eV": 0.0}, "structure": {"cell": {"a": 7.47, "c": 6.621}, "sites": [["Nb", "3d", 0.1303, 0.8697, 0], ["Se", "1a", 0, 0, 0.2843], ["I", "1b", "1/3", "2/3", 0.7712], ["I", "3d", 0.5025, 0.4975, 0.2369], ["Br", "3d", 0.8353, 0.1647, 0.7474]], "relaxed_in": "r²SCAN+rVV10", "starting_structure": "a calculated one, made by putting other elements into a structure from the Materials Project or the Crystallography Open Database and relaxing it with the learned potential PET-OMat"}, "ground_state": {"method": "r²SCAN+rVV10", "program": "dft", "energy_above_hull_meV_per_atom": 0, "magnetic_order": "none"}, "notes_on_the_results": {"notes": ["HSE06 puts the valence top at Γ, so the holes' masses may differ from these.", "The remaining notes are on the crystal's structure and ground state.", "At its size, the gap in r²SCAN+rVV10 is typically 20 to 40% too narrow, by our tests, and can be under half the real one."]}, "run_times": {"this_property": ["r²SCAN+rVV10 single point with band energies, 5 runs (11 atoms, 5×5×5 k-mesh): from 9 s (bands at 27 k-points) to 41 s (bands at 320 k-points) on 16 vCPUs, summing to 2.2 min.", "r²SCAN+rVV10 single point with band energies (11 atoms, 5×5×5 k-mesh, bands at 1 k-point): 20 s on 4 vCPUs (Intel Xeon).", "BoltzTraP2, band interpolation and Boltzmann transport (11 atoms, 5 bands, 346 irreducible k-points): 4 s on 4 vCPUs (AMD EPYC).", "Together these used 37 vCPU-minutes."]}}